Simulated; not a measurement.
{"series": "AlN with n Mg on cation sites and n O on anion sites, in a cell of 48 formula units, stress-free", "what_changes": "the number n", "about": "These values are gathered from the members' own records, and the series may have further members that aren't given here. A pair of members is compared in the methods that have both. The methods disagree on it if two put it in opposite orders, each by more than any stated margin, and it's otherwise too close to tell if one is within that margin. Signs are counted likewise. A percentage is null where the mean size is within the margin. Agreement between methods doesn't show that they're right.", "quantities": [{"quantity": "the rock salt phase's energy over the wurtzite phase's, in meV per formula unit", "methods_and_checks": ["DFT, from structures that the learned potential PET-MAD proposed. Each semilocal functional has its own relaxations, and any other method is a single point on those of r²SCAN+rVV10. Rock salt's cations are always quasi-random. The nearest checks against measurements follow, for r²SCAN+rVV10. The dopant's share past which rock salt is lower than wurtzite, against where it first appears in films: 33% off on 4 values (mark 25%). This missed our marks. It's 49% against 35 to 40% in AlScN, 37% against 58% in ZnMgO, and 19% against 30% in AlCrN."], "members": [{"member": "n = 0 (Al48N48)", "r²SCAN+rVV10": 300.9, "r²SCAN": 342.2, "PBEsol": 208.7, "LDA": 194.0, "HSE06": 290.4, "RPA@r²SCAN": 313.4}, {"member": "n = 1 (Al47MgN47O)", "r²SCAN+rVV10": 288.7, "r²SCAN": 330.0, "PBEsol": 199.3, "LDA": 183.8, "HSE06": 280.1}, {"member": "n = 2 (Al46Mg2N46O2)", "r²SCAN+rVV10": 274.7, "r²SCAN": 315.9, "PBEsol": 188.1, "LDA": 171.7, "HSE06": 268.1}, {"member": "n = 4 (Al44Mg4N44O4)", "r²SCAN+rVV10": 250.1, "r²SCAN": 291.1, "PBEsol": 168.8, "LDA": 150.8, "HSE06": 247.1}], "agreement": {"margin": 2.0, "all methods": {"on_each_member's_sign": {"agree": 4, "disagree": 0}, "on_each_pair's_order": {"agree": 6, "disagree": 0}}, "r²SCAN against r²SCAN+rVV10": {"on_each_member's_sign": {"agree": 4, "disagree": 0}, "on_each_pair's_order": {"agree": 6, "disagree": 0}, "mean_difference": 41.2, "mean_absolute_difference_as_percent_of_the_mean_size": 14.8, "mean_absolute_difference_in_changes_between_members_as_percent_of_their_mean_size": 0.6}, "PBEsol against r²SCAN+rVV10": {"on_each_member's_sign": {"agree": 4, "disagree": 0}, "on_each_pair's_order": {"agree": 6, "disagree": 0}, "mean_difference": -87.4, "mean_absolute_difference_as_percent_of_the_mean_size": 31.4, "mean_absolute_difference_in_changes_between_members_as_percent_of_their_mean_size": 21.3}, "LDA against r²SCAN+rVV10": {"on_each_member's_sign": {"agree": 4, "disagree": 0}, "on_each_pair's_order": {"agree": 6, "disagree": 0}, "mean_difference": -104.0, "mean_absolute_difference_as_percent_of_the_mean_size": 37.2, "mean_absolute_difference_in_changes_between_members_as_percent_of_their_mean_size": 14.8}, "HSE06 against r²SCAN+rVV10": {"on_each_member's_sign": {"agree": 4, "disagree": 0}, "on_each_pair's_order": {"agree": 6, "disagree": 0}, "mean_difference": -7.17, "mean_absolute_difference_as_percent_of_the_mean_size": 2.6, "mean_absolute_difference_in_changes_between_members_as_percent_of_their_mean_size": 14.7}}}, {"quantity": "the wurtzite phase's gap, in eV", "methods_and_checks": ["DFT, from structures that the learned potential PET-MAD proposed. Each semilocal functional has its own relaxations, and any other method is a single point on those of r²SCAN+rVV10. The gap counts a defect's level. The nearest checks against measurements follow. The HSE06 gap, against AlScN, AlBN, AlYN and ZnMgO films: 12% off on 13 values (mark 10%); the changes are 39% off; 7 of 8 go the right way. This missed our marks."], "members": [{"member": "n = 0 (Al48N48)", "r²SCAN+rVV10": 4.89, "r²SCAN": 4.9, "PBEsol": 4.11, "LDA": 4.42, "HSE06": 5.63, "G₀W₀@r²SCAN": 6.42}, {"member": "n = 1 (Al47MgN47O)", "r²SCAN+rVV10": 4.71, "r²SCAN": 4.72, "PBEsol": 3.94, "LDA": 4.23, "HSE06": 5.46}, {"member": "n = 2 (Al46Mg2N46O2)", "r²SCAN+rVV10": 4.57, "r²SCAN": 4.59, "PBEsol": 3.81, "LDA": 4.09, "HSE06": 5.32}, {"member": "n = 4 (Al44Mg4N44O4)", "r²SCAN+rVV10": 4.36, "r²SCAN": 4.37, "PBEsol": 3.61, "LDA": 3.88, "HSE06": 5.12}], "agreement": {"margin": 0.03, "all methods": {"on_each_member's_sign": {"agree": 4, "disagree": 0}, "on_each_pair's_order": {"agree": 6, "disagree": 0}}, "r²SCAN against r²SCAN+rVV10": {"on_each_member's_sign": {"agree": 4, "disagree": 0}, "on_each_pair's_order": {"agree": 6, "disagree": 0}, "mean_difference": 0.0125, "mean_absolute_difference_as_percent_of_the_mean_size": 0.3, "mean_absolute_difference_in_changes_between_members_as_percent_of_their_mean_size": 1.7}, "PBEsol against r²SCAN+rVV10": {"on_each_member's_sign": {"agree": 4, "disagree": 0}, "on_each_pair's_order": {"agree": 6, "disagree": 0}, "mean_difference": -0.765, "mean_absolute_difference_as_percent_of_the_mean_size": 16.5, "mean_absolute_difference_in_changes_between_members_as_percent_of_their_mean_size": 5.8}, "LDA against r²SCAN+rVV10": {"on_each_member's_sign": {"agree": 4, "disagree": 0}, "on_each_pair's_order": {"agree": 6, "disagree": 0}, "mean_difference": -0.478, "mean_absolute_difference_as_percent_of_the_mean_size": 10.3, "mean_absolute_difference_in_changes_between_members_as_percent_of_their_mean_size": 1.7}, "HSE06 against r²SCAN+rVV10": {"on_each_member's_sign": {"agree": 4, "disagree": 0}, "on_each_pair's_order": {"agree": 6, "disagree": 0}, "mean_difference": 0.75, "mean_absolute_difference_as_percent_of_the_mean_size": 16.2, "mean_absolute_difference_in_changes_between_members_as_percent_of_their_mean_size": 3.5}}}, {"quantity": "the barrier to uniform reversal by the layered hexagonal structure, in meV per formula unit", "methods_and_checks": ["DFT, from structures that the learned potential PET-MAD proposed. Each semilocal functional has its own relaxations, and any other method is a single point on those of r²SCAN+rVV10. A barrier is its top over the starting state, so it leaves out the larger climb from any lower structure on the way. Barriers have no measured values. The nearest checks against measurements follow, for r²SCAN+rVV10. The steepest slope of a uniform reversal's energy against its polarisation, in stress-free cells, against alloy films' coercive fields: 4.0 times as large on 9 values (mark 50%). This missed our marks. In clamped AlScN it's 6 times. Films switch by nuclei and moving walls. That slope's relative changes, against those of coercive fields: the changes are 39% off; 12 of 14 go the right way. This met our marks."], "members": [{"member": "n = 0 (Al48N48)", "r²SCAN+rVV10": 226.2, "r²SCAN": 234.8, "PBEsol": 194.5, "LDA": 194.1, "HSE06": 223.6, "RPA@r²SCAN": 243.0}, {"member": "n = 1 (Al47MgN47O)", "r²SCAN+rVV10": 213.7, "r²SCAN": 222.3, "PBEsol": 183.2, "LDA": 182.1, "HSE06": 211.6}, {"member": "n = 2 (Al46Mg2N46O2)", "r²SCAN+rVV10": 200.7, "r²SCAN": 209.4, "PBEsol": 171.4, "LDA": 169.8, "HSE06": 199.1}, {"member": "n = 4 (Al44Mg4N44O4)", "r²SCAN+rVV10": 185.5, "r²SCAN": 194.2, "PBEsol": 157.7, "LDA": 155.0, "HSE06": 184.6}], "agreement": {"margin": 2.0, "all methods": {"on_each_member's_sign": {"agree": 4, "disagree": 0}, "on_each_pair's_order": {"agree": 6, "disagree": 0}}, "r²SCAN against r²SCAN+rVV10": {"on_each_member's_sign": {"agree": 4, "disagree": 0}, "on_each_pair's_order": {"agree": 6, "disagree": 0}, "mean_difference": 8.65, "mean_absolute_difference_as_percent_of_the_mean_size": 4.2, "mean_absolute_difference_in_changes_between_members_as_percent_of_their_mean_size": 0.3}, "PBEsol against r²SCAN+rVV10": {"on_each_member's_sign": {"agree": 4, "disagree": 0}, "on_each_pair's_order": {"agree": 6, "disagree": 0}, "mean_difference": -29.8, "mean_absolute_difference_as_percent_of_the_mean_size": 14.4, "mean_absolute_difference_in_changes_between_members_as_percent_of_their_mean_size": 9.5}, "LDA against r²SCAN+rVV10": {"on_each_member's_sign": {"agree": 4, "disagree": 0}, "on_each_pair's_order": {"agree": 6, "disagree": 0}, "mean_difference": -31.3, "mean_absolute_difference_as_percent_of_the_mean_size": 15.1, "mean_absolute_difference_in_changes_between_members_as_percent_of_their_mean_size": 4.1}, "HSE06 against r²SCAN+rVV10": {"on_each_member's_sign": {"agree": 4, "disagree": 0}, "on_each_pair's_order": {"agree": 6, "disagree": 0}, "mean_difference": -1.8, "mean_absolute_difference_as_percent_of_the_mean_size": 0.9, "mean_absolute_difference_in_changes_between_members_as_percent_of_their_mean_size": 4.1}}}, {"quantity": "the barrier on the lowest free path found, in meV per formula unit", "methods_and_checks": ["DFT, from structures that the learned potential PET-MAD proposed. Each semilocal functional has its own relaxations, and any other method is a single point on those of r²SCAN+rVV10. A barrier is its top over the starting state, so it leaves out the larger climb from any lower structure on the way. On a free path the rows of atoms needn't reverse in step, so its barrier depends on the cell's size. The main method is r²SCAN+rVV10. The other methods have only the saddle that is highest in the main one. Barriers have no measured values. The nearest checks against measurements follow, for r²SCAN+rVV10. The steepest slope of a uniform reversal's energy against its polarisation, in stress-free cells, against alloy films' coercive fields: 4.0 times as large on 9 values (mark 50%). This missed our marks. In clamped AlScN it's 6 times. Films switch by nuclei and moving walls. That slope's relative changes, against those of coercive fields: the changes are 39% off; 12 of 14 go the right way. This met our marks."], "members": [{"member": "n = 0 (Al48N48)", "r²SCAN+rVV10": 95.0, "r²SCAN": 91.4, "PBEsol": 92.5, "LDA": 96.0, "HSE06": 92.0}, {"member": "n = 1 (Al47MgN47O)", "r²SCAN+rVV10": 88.8, "r²SCAN": 85.2, "PBEsol": 86.9, "LDA": 90.1, "HSE06": 85.9}, {"member": "n = 2 (Al46Mg2N46O2)", "r²SCAN+rVV10": 86.2, "r²SCAN": 83.1, "PBEsol": 83.8, "LDA": 86.8, "HSE06": 83.4}, {"member": "n = 4 (Al44Mg4N44O4)", "r²SCAN+rVV10": 80.8, "r²SCAN": 77.5, "PBEsol": 78.7, "LDA": 81.8, "HSE06": 77.8}], "agreement": {"margin": 2.0, "all methods": {"on_each_member's_sign": {"agree": 4, "disagree": 0}, "on_each_pair's_order": {"agree": 6, "disagree": 0}}, "r²SCAN against r²SCAN+rVV10": {"on_each_member's_sign": {"agree": 4, "disagree": 0}, "on_each_pair's_order": {"agree": 6, "disagree": 0}, "mean_difference": -3.4, "mean_absolute_difference_as_percent_of_the_mean_size": 3.9, "mean_absolute_difference_in_changes_between_members_as_percent_of_their_mean_size": 4.0}, "PBEsol against r²SCAN+rVV10": {"on_each_member's_sign": {"agree": 4, "disagree": 0}, "on_each_pair's_order": {"agree": 6, "disagree": 0}, "mean_difference": -2.22, "mean_absolute_difference_as_percent_of_the_mean_size": 2.5, "mean_absolute_difference_in_changes_between_members_as_percent_of_their_mean_size": 4.6}, "LDA against r²SCAN+rVV10": {"on_each_member's_sign": {"agree": 4, "disagree": 0}, "on_each_pair's_order": {"agree": 6, "disagree": 0}, "mean_difference": 0.975, "mean_absolute_difference_as_percent_of_the_mean_size": 1.1, "mean_absolute_difference_in_changes_between_members_as_percent_of_their_mean_size": 4.6}, "HSE06 against r²SCAN+rVV10": {"on_each_member's_sign": {"agree": 4, "disagree": 0}, "on_each_pair's_order": {"agree": 6, "disagree": 0}, "mean_difference": -2.92, "mean_absolute_difference_as_percent_of_the_mean_size": 3.3, "mean_absolute_difference_in_changes_between_members_as_percent_of_their_mean_size": 1.5}}}, {"quantity": "the polarisation that reverses by the layered hexagonal structure, in μC/cm²", "methods_and_checks": ["DFT, from structures that the learned potential PET-MAD proposed. Each semilocal functional has its own relaxations, and any other method is a single point on those of r²SCAN+rVV10. The nearest checks against measurements follow, for r²SCAN+rVV10. The polarisation, against the remanent one of AlScN, AlBN, AlYN, AlGdN, GaScN and ZnMgO films: 7% off on 15 values (mark 10%); the changes are 37% off; 6 of 6 go the right way. This met our marks."], "members": [{"member": "n = 0 (Al48N48)", "r²SCAN+rVV10": 135.0, "r²SCAN": 134.7, "PBEsol": 133.8, "LDA": 136.0}, {"member": "n = 1 (Al47MgN47O)", "r²SCAN+rVV10": 133.3, "r²SCAN": 133.1, "PBEsol": 132.1, "LDA": 134.3}, {"member": "n = 2 (Al46Mg2N46O2)", "r²SCAN+rVV10": 131.6, "r²SCAN": 131.4, "PBEsol": 130.4, "LDA": 132.6}, {"member": "n = 4 (Al44Mg4N44O4)", "r²SCAN+rVV10": 128.7, "r²SCAN": 128.5, "PBEsol": 127.5, "LDA": 129.6}], "agreement": {"margin": 0.3, "all methods": {"on_each_member's_sign": {"agree": 4, "disagree": 0}, "on_each_pair's_order": {"agree": 6, "disagree": 0}}, "r²SCAN against r²SCAN+rVV10": {"on_each_member's_sign": {"agree": 4, "disagree": 0}, "on_each_pair's_order": {"agree": 6, "disagree": 0}, "mean_difference": -0.225, "mean_absolute_difference_as_percent_of_the_mean_size": 0.2, "mean_absolute_difference_in_changes_between_members_as_percent_of_their_mean_size": 1.5}, "PBEsol against r²SCAN+rVV10": {"on_each_member's_sign": {"agree": 4, "disagree": 0}, "on_each_pair's_order": {"agree": 6, "disagree": 0}, "mean_difference": -1.2, "mean_absolute_difference_as_percent_of_the_mean_size": 0.9, "mean_absolute_difference_in_changes_between_members_as_percent_of_their_mean_size": 0.0}, "LDA against r²SCAN+rVV10": {"on_each_member's_sign": {"agree": 4, "disagree": 0}, "on_each_pair's_order": {"agree": 6, "disagree": 0}, "mean_difference": 0.975, "mean_absolute_difference_as_percent_of_the_mean_size": 0.7, "mean_absolute_difference_in_changes_between_members_as_percent_of_their_mean_size": 1.5}}}]}